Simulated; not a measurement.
{"formula": "BaSO4", "space_group": "Pnma", "property": "the elastic constants, and the bulk, shear and Young's moduli", "method": {"name": "small strains, starting from the crystal as relaxed in optB88-vdW", "program": "VASP 6.6.1", "run_in": "optB88-vdW", "as_run": ["VASP strained the relaxed crystal, in optB88-vdW."], "in_general": "The cell is strained slightly along each independent direction, its atoms are relaxed, and the elastic constants are read from the stresses, in the ground state's own method and magnetic order. The moduli are Hill's means for a dense polycrystal at 0 K. They say how a perfect crystal gives at first, and nothing of when it yields or breaks. Our DFT code, VASP or ABINIT gives the forces and stresses, and our own scripts fit the constants to them. Outside our DFT code they also relax the atoms, and they correct VASP's stress for its cutoff."}, "notes": ["VASP strained the relaxed crystal, in optB88-vdW."], "caution": "Some of these results are doubtful; see the notes after them.", "values": {"bulk_modulus_in_GPa": 60, "shear_modulus_in_GPa": 21, "Young's_modulus_in_GPa": 56}, "structure": {"cell": {"a": 8.893, "b": 5.461, "c": 7.172}, "sites": [["Ba", "4c", 0.1839, 0.25, 0.158], ["S", "4c", 0.0642, 0.25, 0.69], ["O", "4c", 0.1884, 0.25, 0.5498], ["O", "4c", 0.4132, 0.25, 0.897], ["O", "8d", 0.0808, 0.0273, 0.8125]], "relaxed_in": "optB88-vdW", "starting_structure": "a measured one from the Crystallography Open Database"}, "notes_on_the_results": {"notes": ["Elastic constants in GPa (atoms relaxed under strains of about 1%, x along a and y in the plane of a and b): C₁₁ = 97.2, C₁₂ = 54.4, C₁₃ = 35.2, C₂₂ = 86.3, C₂₃ = 31.8, C₃₃ = 112, C₄₄ = 7.0, C₅₅ = 30.0, C₆₆ = 26.2.", "A polycrystal, by Hill's mean: bulk modulus 59.6 GPa, shear modulus 20.7 GPa, Young's modulus 55.5 GPa, Poisson's ratio 0.34. The crystal is so anisotropic that the mean is only a rough guide, since Reuss's and Voigt's bounds put the shear modulus between 17.1 and 24.2 GPa."]}, "run_times": {"this_calculation": ["The learned potential PET-OMat, finite-difference Hessian to precondition DFT's relaxation, 7 runs (24 atoms): 9 to 18 s each on 4 vCPUs (Intel Xeon), summing to 1.7 min.", "VASP, optB88-vdW relaxation in a fixed cell for the elastic constants, 7 runs (24 atoms, 48 k-points): from 3.5 min (2 steps) to 8.7 min (5 steps) on 32 vCPUs, summing to 42 min.", "Together these used 22 vCPU-hours."]}}